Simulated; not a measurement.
{"series": "A molecule breaks one of a surface atom's bonds (the etchant: HF; the surface: β-Si₃N₄(0001) with 6.0 NH₂ and 6.0 NH per nm²; the site: 1; the bond: to *NH (a back bond); the atom's end groups: (CF₃); the atom's bonds to the solid: 3)", "what_changes": "the proton's relay", "about": "These values are gathered from the members' own records, and the series may have further members that aren't given here. A pair of members is compared in the methods that have both. The methods disagree on it if two put it in opposite orders, each by more than any stated margin, and it's otherwise too close to tell if one is within that margin. Signs are counted likewise. A percentage is null where the mean size is within the margin. Agreement between methods doesn't show that they're right.", "quantities": [{"quantity": "the barrier from the lowest earlier minimum on the surface to the saddle, in eV", "methods_and_checks": ["Plane-wave PAW DFT on slabs in VASP 6.6.1, with no zero-point terms. A learned potential proposed the structures, r²SCAN+rVV10 converged them, and any other method is a single point on those. Where 17 saddles from the same search were set against experiments, mostly for small molecules on silicon and metals, r²SCAN+rVV10's energy from the gas was off by 0.38 eV on average (70% of their mean size), and too low in 16. Against seven measured activation energies of eliminations from silanes, halodisilanes and germanes in the gas, r²SCAN+rVV10 with zero-point terms was off by 0.18 eV on average (8%), and missed our mark on the changes between like reactions (0.28 eV off, or about 100% of their mean size). On those molecules ωB97M-V (7%) and CCSD(T) (5%) met our marks. The highest step of one atom's removal didn't predict the measured activation energies of eight whole etches of Si and SiO₂, and missed our mark. Three of those, all by halogens or their atoms, had a stage for which no path to a stable product was found, and the other five were off by 0.8 eV on average (about 80%). These checks, and any counts of repeated searches, are from calculations in our DFT code, another code. The quickest 26 of 28 steps that were searched afresh in both codes had the same sort of outcome, though in one a search found only a part of the path. Their r²SCAN+rVV10 barriers and other energies differed by a mean 0.018 eV (under 2%), and by at most 0.05 eV but for two reaction energies (0.13 and 0.28 eV), whose searches probably found different products. The other 2 weren't compared. RPBE has no dispersion term, so can put a state that dispersion binds, as it does a large adsorbed molecule, far too high. The methods' agreement is therefore also counted without it. A value “on a cluster” is a hybrid's on the slab, corrected to the named method on a cluster that is cut from it, and so isn't independent of that hybrid's."], "members": [{"member": "H₂O", "note": "Its own record lists a doubt. In its adsorbed complex a proton is shared or has passed to a base. Its path passes a lower adduct in which the bond stays as a dative one (intermediate 4, 0.96 eV below the product in r²SCAN+rVV10 with the relay still bound, and perhaps far less without it), and like steps that are written as additions stop at that adduct.", "r²SCAN+rVV10": 2.27, "HSE06-D3(BJ)": 2.36, "rev-vdW-DF2": 2.3, "RPBE": 2.45, "ωB97M-V on a cluster": 2.38}, {"member": "none", "note": "Its own record lists a doubt. Its path passes a lower adduct in which the bond stays as a dative one (intermediate 1, 1.03 eV below the product in r²SCAN+rVV10), and like steps that are written as additions stop at that adduct.", "r²SCAN+rVV10": 2.05, "HSE06-D3(BJ)": 2.14, "rev-vdW-DF2": 2.02, "RPBE": 2.17, "ωB97M-V on a cluster": 2.11}], "agreement": {"margin": 0.03, "all methods but RPBE and ωB97M-V on a cluster": {"on_each_member's_sign": {"agree": 2, "disagree": 0}, "on_each_pair's_order": {"agree": 1, "disagree": 0}}, "all methods": {"on_each_member's_sign": {"agree": 2, "disagree": 0}, "on_each_pair's_order": {"agree": 1, "disagree": 0}}, "HSE06-D3(BJ) against r²SCAN+rVV10": {"on_each_member's_sign": {"agree": 2, "disagree": 0}, "on_each_pair's_order": {"agree": 1, "disagree": 0}, "mean_difference": 0.09, "mean_absolute_difference_as_percent_of_the_mean_size": 4.2, "mean_absolute_difference_in_changes_between_members_as_percent_of_their_mean_size": 0.0}, "rev-vdW-DF2 against r²SCAN+rVV10": {"on_each_member's_sign": {"agree": 2, "disagree": 0}, "on_each_pair's_order": {"agree": 1, "disagree": 0}, "mean_difference": 0.0, "mean_absolute_difference_as_percent_of_the_mean_size": 1.4, "mean_absolute_difference_in_changes_between_members_as_percent_of_their_mean_size": 27.3}, "RPBE against r²SCAN+rVV10": {"on_each_member's_sign": {"agree": 2, "disagree": 0}, "on_each_pair's_order": {"agree": 1, "disagree": 0}, "mean_difference": 0.15, "mean_absolute_difference_as_percent_of_the_mean_size": 6.9, "mean_absolute_difference_in_changes_between_members_as_percent_of_their_mean_size": 27.3}, "ωB97M-V on a cluster against r²SCAN+rVV10": {"on_each_member's_sign": {"agree": 2, "disagree": 0}, "on_each_pair's_order": {"agree": 1, "disagree": 0}, "mean_difference": 0.085, "mean_absolute_difference_as_percent_of_the_mean_size": 3.9, "mean_absolute_difference_in_changes_between_members_as_percent_of_their_mean_size": 22.7}}}, {"quantity": "the largest rise on the whole way from the reactants to the products, any desorption included, in eV", "methods_and_checks": ["Plane-wave PAW DFT on slabs in VASP 6.6.1, with no zero-point terms. A learned potential proposed the structures, r²SCAN+rVV10 converged them, and any other method is a single point on those. Where 17 saddles from the same search were set against experiments, mostly for small molecules on silicon and metals, r²SCAN+rVV10's energy from the gas was off by 0.38 eV on average (70% of their mean size), and too low in 16. Against seven measured activation energies of eliminations from silanes, halodisilanes and germanes in the gas, r²SCAN+rVV10 with zero-point terms was off by 0.18 eV on average (8%), and missed our mark on the changes between like reactions (0.28 eV off, or about 100% of their mean size). On those molecules ωB97M-V (7%) and CCSD(T) (5%) met our marks. The highest step of one atom's removal didn't predict the measured activation energies of eight whole etches of Si and SiO₂, and missed our mark. Three of those, all by halogens or their atoms, had a stage for which no path to a stable product was found, and the other five were off by 0.8 eV on average (about 80%). These checks, and any counts of repeated searches, are from calculations in our DFT code, another code. The quickest 26 of 28 steps that were searched afresh in both codes had the same sort of outcome, though in one a search found only a part of the path. Their r²SCAN+rVV10 barriers and other energies differed by a mean 0.018 eV (under 2%), and by at most 0.05 eV but for two reaction energies (0.13 and 0.28 eV), whose searches probably found different products. The other 2 weren't compared. RPBE has no dispersion term, so can put a state that dispersion binds, as it does a large adsorbed molecule, far too high. The methods' agreement is therefore also counted without it. A value “on a cluster” is a hybrid's on the slab, corrected to the named method on a cluster that is cut from it, and so isn't independent of that hybrid's."], "members": [{"member": "H₂O", "note": "Its own record lists a doubt. In its adsorbed complex a proton is shared or has passed to a base. Its path passes a lower adduct in which the bond stays as a dative one (intermediate 4, 0.96 eV below the product in r²SCAN+rVV10 with the relay still bound, and perhaps far less without it), and like steps that are written as additions stop at that adduct. It includes the relay's own desorption.", "r²SCAN+rVV10": 2.68, "HSE06-D3(BJ)": 2.68, "rev-vdW-DF2": 2.63, "RPBE": 2.45, "ωB97M-V on a cluster": 2.56}, {"member": "none", "note": "Its own record lists a doubt. Its path passes a lower adduct in which the bond stays as a dative one (intermediate 1, 1.03 eV below the product in r²SCAN+rVV10), and like steps that are written as additions stop at that adduct.", "r²SCAN+rVV10": 2.05, "HSE06-D3(BJ)": 2.14, "rev-vdW-DF2": 2.02, "RPBE": 2.17, "ωB97M-V on a cluster": 2.11}], "agreement": {"margin": 0.03, "all methods but RPBE and ωB97M-V on a cluster": {"on_each_member's_sign": {"agree": 2, "disagree": 0}, "on_each_pair's_order": {"agree": 1, "disagree": 0}}, "all methods": {"on_each_member's_sign": {"agree": 2, "disagree": 0}, "on_each_pair's_order": {"agree": 1, "disagree": 0}}, "HSE06-D3(BJ) against r²SCAN+rVV10": {"on_each_member's_sign": {"agree": 2, "disagree": 0}, "on_each_pair's_order": {"agree": 1, "disagree": 0}, "mean_difference": 0.045, "mean_absolute_difference_as_percent_of_the_mean_size": 1.9, "mean_absolute_difference_in_changes_between_members_as_percent_of_their_mean_size": 14.3}, "rev-vdW-DF2 against r²SCAN+rVV10": {"on_each_member's_sign": {"agree": 2, "disagree": 0}, "on_each_pair's_order": {"agree": 1, "disagree": 0}, "mean_difference": -0.04, "mean_absolute_difference_as_percent_of_the_mean_size": 1.7, "mean_absolute_difference_in_changes_between_members_as_percent_of_their_mean_size": 3.2}, "RPBE against r²SCAN+rVV10": {"on_each_member's_sign": {"agree": 2, "disagree": 0}, "on_each_pair's_order": {"agree": 1, "disagree": 0}, "mean_difference": -0.055, "mean_absolute_difference_as_percent_of_the_mean_size": 7.4, "mean_absolute_difference_in_changes_between_members_as_percent_of_their_mean_size": 55.6}, "ωB97M-V on a cluster against r²SCAN+rVV10": {"on_each_member's_sign": {"agree": 2, "disagree": 0}, "on_each_pair's_order": {"agree": 1, "disagree": 0}, "mean_difference": -0.03, "mean_absolute_difference_as_percent_of_the_mean_size": 3.8, "mean_absolute_difference_in_changes_between_members_as_percent_of_their_mean_size": 28.6}}}, {"quantity": "the saddle's energy from the gas, in eV", "methods_and_checks": ["Plane-wave PAW DFT on slabs in VASP 6.6.1, with no zero-point terms. A learned potential proposed the structures, r²SCAN+rVV10 converged them, and any other method is a single point on those. Where 17 saddles from the same search were set against experiments, mostly for small molecules on silicon and metals, r²SCAN+rVV10's energy from the gas was off by 0.38 eV on average (70% of their mean size), and too low in 16. Against seven measured activation energies of eliminations from silanes, halodisilanes and germanes in the gas, r²SCAN+rVV10 with zero-point terms was off by 0.18 eV on average (8%), and missed our mark on the changes between like reactions (0.28 eV off, or about 100% of their mean size). On those molecules ωB97M-V (7%) and CCSD(T) (5%) met our marks. The highest step of one atom's removal didn't predict the measured activation energies of eight whole etches of Si and SiO₂, and missed our mark. Three of those, all by halogens or their atoms, had a stage for which no path to a stable product was found, and the other five were off by 0.8 eV on average (about 80%). These checks, and any counts of repeated searches, are from calculations in our DFT code, another code. The quickest 26 of 28 steps that were searched afresh in both codes had the same sort of outcome, though in one a search found only a part of the path. Their r²SCAN+rVV10 barriers and other energies differed by a mean 0.018 eV (under 2%), and by at most 0.05 eV but for two reaction energies (0.13 and 0.28 eV), whose searches probably found different products. The other 2 weren't compared. RPBE has no dispersion term, so can put a state that dispersion binds, as it does a large adsorbed molecule, far too high. The methods' agreement is therefore also counted without it. A value “on a cluster” is a hybrid's on the slab, corrected to the named method on a cluster that is cut from it, and so isn't independent of that hybrid's."], "members": [{"member": "H₂O", "note": "Its own record lists a doubt. In its adsorbed complex a proton is shared or has passed to a base. Its path passes a lower adduct in which the bond stays as a dative one (intermediate 4, 0.96 eV below the product in r²SCAN+rVV10 with the relay still bound, and perhaps far less without it), and like steps that are written as additions stop at that adduct.", "r²SCAN+rVV10": 0.79, "HSE06-D3(BJ)": 1.02, "rev-vdW-DF2": 0.91, "RPBE": 1.72, "ωB97M-V on a cluster": 1.13}, {"member": "none", "note": "Its own record lists a doubt. Its path passes a lower adduct in which the bond stays as a dative one (intermediate 1, 1.03 eV below the product in r²SCAN+rVV10), and like steps that are written as additions stop at that adduct.", "r²SCAN+rVV10": 1.24, "HSE06-D3(BJ)": 1.4, "rev-vdW-DF2": 1.27, "RPBE": 1.73, "ωB97M-V on a cluster": 1.35}], "agreement": {"margin": 0.03, "all methods but RPBE and ωB97M-V on a cluster": {"on_each_member's_sign": {"agree": 2, "disagree": 0}, "on_each_pair's_order": {"agree": 1, "disagree": 0}}, "all methods": {"on_each_member's_sign": {"agree": 2, "disagree": 0}, "on_each_pair's_order": {"agree": 0, "disagree": 0, "too_close_to_tell": 1}}, "HSE06-D3(BJ) against r²SCAN+rVV10": {"on_each_member's_sign": {"agree": 2, "disagree": 0}, "on_each_pair's_order": {"agree": 1, "disagree": 0}, "mean_difference": 0.195, "mean_absolute_difference_as_percent_of_the_mean_size": 19.2, "mean_absolute_difference_in_changes_between_members_as_percent_of_their_mean_size": 15.6}, "rev-vdW-DF2 against r²SCAN+rVV10": {"on_each_member's_sign": {"agree": 2, "disagree": 0}, "on_each_pair's_order": {"agree": 1, "disagree": 0}, "mean_difference": 0.075, "mean_absolute_difference_as_percent_of_the_mean_size": 7.4, "mean_absolute_difference_in_changes_between_members_as_percent_of_their_mean_size": 20.0}, "RPBE against r²SCAN+rVV10": {"on_each_member's_sign": {"agree": 2, "disagree": 0}, "on_each_pair's_order": {"agree": 0, "disagree": 0, "too_close_to_tell": 1}, "mean_difference": 0.71, "mean_absolute_difference_as_percent_of_the_mean_size": 70.0, "mean_absolute_difference_in_changes_between_members_as_percent_of_their_mean_size": 97.8}, "ωB97M-V on a cluster against r²SCAN+rVV10": {"on_each_member's_sign": {"agree": 2, "disagree": 0}, "on_each_pair's_order": {"agree": 1, "disagree": 0}, "mean_difference": 0.225, "mean_absolute_difference_as_percent_of_the_mean_size": 22.2, "mean_absolute_difference_in_changes_between_members_as_percent_of_their_mean_size": 51.1}}}, {"quantity": "the adsorption energy, in eV", "methods_and_checks": ["Plane-wave PAW DFT on slabs in VASP 6.6.1, with no zero-point terms. A learned potential proposed the structures, r²SCAN+rVV10 converged them, and any other method is a single point on those. Where 17 saddles from the same search were set against experiments, mostly for small molecules on silicon and metals, r²SCAN+rVV10's energy from the gas was off by 0.38 eV on average (70% of their mean size), and too low in 16. Against seven measured activation energies of eliminations from silanes, halodisilanes and germanes in the gas, r²SCAN+rVV10 with zero-point terms was off by 0.18 eV on average (8%), and missed our mark on the changes between like reactions (0.28 eV off, or about 100% of their mean size). On those molecules ωB97M-V (7%) and CCSD(T) (5%) met our marks. The highest step of one atom's removal didn't predict the measured activation energies of eight whole etches of Si and SiO₂, and missed our mark. Three of those, all by halogens or their atoms, had a stage for which no path to a stable product was found, and the other five were off by 0.8 eV on average (about 80%). These checks, and any counts of repeated searches, are from calculations in our DFT code, another code. The quickest 26 of 28 steps that were searched afresh in both codes had the same sort of outcome, though in one a search found only a part of the path. Their r²SCAN+rVV10 barriers and other energies differed by a mean 0.018 eV (under 2%), and by at most 0.05 eV but for two reaction energies (0.13 and 0.28 eV), whose searches probably found different products. The other 2 weren't compared. RPBE has no dispersion term, so can put a state that dispersion binds, as it does a large adsorbed molecule, far too high. The methods' agreement is therefore also counted without it. A value “on a cluster” is a hybrid's on the slab, corrected to the named method on a cluster that is cut from it, and so isn't independent of that hybrid's."], "members": [{"member": "H₂O", "note": "Its own record lists a doubt. In its adsorbed complex a proton is shared or has passed to a base. Its path passes a lower adduct in which the bond stays as a dative one (intermediate 4, 0.96 eV below the product in r²SCAN+rVV10 with the relay still bound, and perhaps far less without it), and like steps that are written as additions stop at that adduct.", "r²SCAN+rVV10": -1.48, "HSE06-D3(BJ)": -1.34, "rev-vdW-DF2": -1.4, "RPBE": -0.73, "ωB97M-V on a cluster": -1.25}, {"member": "none", "note": "Its own record lists a doubt. Its path passes a lower adduct in which the bond stays as a dative one (intermediate 1, 1.03 eV below the product in r²SCAN+rVV10), and like steps that are written as additions stop at that adduct.", "r²SCAN+rVV10": -0.81, "HSE06-D3(BJ)": -0.74, "rev-vdW-DF2": -0.76, "RPBE": -0.44, "ωB97M-V on a cluster": -0.76}], "agreement": {"margin": 0.03, "all methods but RPBE and ωB97M-V on a cluster": {"on_each_member's_sign": {"agree": 2, "disagree": 0}, "on_each_pair's_order": {"agree": 1, "disagree": 0}}, "all methods": {"on_each_member's_sign": {"agree": 2, "disagree": 0}, "on_each_pair's_order": {"agree": 1, "disagree": 0}}, "HSE06-D3(BJ) against r²SCAN+rVV10": {"on_each_member's_sign": {"agree": 2, "disagree": 0}, "on_each_pair's_order": {"agree": 1, "disagree": 0}, "mean_difference": 0.105, "mean_absolute_difference_as_percent_of_the_mean_size": 9.2, "mean_absolute_difference_in_changes_between_members_as_percent_of_their_mean_size": 10.4}, "rev-vdW-DF2 against r²SCAN+rVV10": {"on_each_member's_sign": {"agree": 2, "disagree": 0}, "on_each_pair's_order": {"agree": 1, "disagree": 0}, "mean_difference": 0.065, "mean_absolute_difference_as_percent_of_the_mean_size": 5.7, "mean_absolute_difference_in_changes_between_members_as_percent_of_their_mean_size": 4.5}, "RPBE against r²SCAN+rVV10": {"on_each_member's_sign": {"agree": 2, "disagree": 0}, "on_each_pair's_order": {"agree": 1, "disagree": 0}, "mean_difference": 0.56, "mean_absolute_difference_as_percent_of_the_mean_size": 48.9, "mean_absolute_difference_in_changes_between_members_as_percent_of_their_mean_size": 56.7}, "ωB97M-V on a cluster against r²SCAN+rVV10": {"on_each_member's_sign": {"agree": 2, "disagree": 0}, "on_each_pair's_order": {"agree": 1, "disagree": 0}, "mean_difference": 0.14, "mean_absolute_difference_as_percent_of_the_mean_size": 12.2, "mean_absolute_difference_in_changes_between_members_as_percent_of_their_mean_size": 26.9}}}, {"quantity": "the reaction energy, in eV", "methods_and_checks": ["Plane-wave PAW DFT on slabs in VASP 6.6.1, with no zero-point terms. A learned potential proposed the structures, r²SCAN+rVV10 converged them, and any other method is a single point on those. Where 17 saddles from the same search were set against experiments, mostly for small molecules on silicon and metals, r²SCAN+rVV10's energy from the gas was off by 0.38 eV on average (70% of their mean size), and too low in 16. Against seven measured activation energies of eliminations from silanes, halodisilanes and germanes in the gas, r²SCAN+rVV10 with zero-point terms was off by 0.18 eV on average (8%), and missed our mark on the changes between like reactions (0.28 eV off, or about 100% of their mean size). On those molecules ωB97M-V (7%) and CCSD(T) (5%) met our marks. The highest step of one atom's removal didn't predict the measured activation energies of eight whole etches of Si and SiO₂, and missed our mark. Three of those, all by halogens or their atoms, had a stage for which no path to a stable product was found, and the other five were off by 0.8 eV on average (about 80%). These checks, and any counts of repeated searches, are from calculations in our DFT code, another code. The quickest 26 of 28 steps that were searched afresh in both codes had the same sort of outcome, though in one a search found only a part of the path. Their r²SCAN+rVV10 barriers and other energies differed by a mean 0.018 eV (under 2%), and by at most 0.05 eV but for two reaction energies (0.13 and 0.28 eV), whose searches probably found different products. The other 2 weren't compared. RPBE has no dispersion term, so can put a state that dispersion binds, as it does a large adsorbed molecule, far too high. The methods' agreement is therefore also counted without it. A value “on a cluster” is a hybrid's on the slab, corrected to the named method on a cluster that is cut from it, and so isn't independent of that hybrid's. A relay comes back unchanged, so it can't change this energy. Any differences here only show which forms of the surface and the product each case's search found."], "members": [{"member": "H₂O", "note": "Its own record lists a doubt. In its adsorbed complex a proton is shared or has passed to a base. Its path passes a lower adduct in which the bond stays as a dative one (intermediate 4, 0.96 eV below the product in r²SCAN+rVV10 with the relay still bound, and perhaps far less without it), and like steps that are written as additions stop at that adduct.", "r²SCAN+rVV10": 1.2, "HSE06-D3(BJ)": 1.34, "rev-vdW-DF2": 1.24, "RPBE": 1.68, "ωB97M-V on a cluster": 1.31}, {"member": "none", "note": "Its own record lists a doubt. Its path passes a lower adduct in which the bond stays as a dative one (intermediate 1, 1.03 eV below the product in r²SCAN+rVV10), and like steps that are written as additions stop at that adduct.", "r²SCAN+rVV10": 1.2, "HSE06-D3(BJ)": 1.34, "rev-vdW-DF2": 1.24, "RPBE": 1.67, "ωB97M-V on a cluster": 1.32}], "agreement": {"margin": 0.03, "all methods but RPBE and ωB97M-V on a cluster": {"on_each_member's_sign": {"agree": 2, "disagree": 0}, "on_each_pair's_order": {"agree": 0, "disagree": 0, "too_close_to_tell": 1}}, "all methods": {"on_each_member's_sign": {"agree": 2, "disagree": 0}, "on_each_pair's_order": {"agree": 0, "disagree": 0, "too_close_to_tell": 1}}, "HSE06-D3(BJ) against r²SCAN+rVV10": {"on_each_member's_sign": {"agree": 2, "disagree": 0}, "on_each_pair's_order": {"agree": 0, "disagree": 0, "too_close_to_tell": 1}, "mean_difference": 0.14, "mean_absolute_difference_as_percent_of_the_mean_size": 11.7, "mean_absolute_difference_in_changes_between_members_as_percent_of_their_mean_size": null}, "rev-vdW-DF2 against r²SCAN+rVV10": {"on_each_member's_sign": {"agree": 2, "disagree": 0}, "on_each_pair's_order": {"agree": 0, "disagree": 0, "too_close_to_tell": 1}, "mean_difference": 0.04, "mean_absolute_difference_as_percent_of_the_mean_size": 3.3, "mean_absolute_difference_in_changes_between_members_as_percent_of_their_mean_size": null}, "RPBE against r²SCAN+rVV10": {"on_each_member's_sign": {"agree": 2, "disagree": 0}, "on_each_pair's_order": {"agree": 0, "disagree": 0, "too_close_to_tell": 1}, "mean_difference": 0.475, "mean_absolute_difference_as_percent_of_the_mean_size": 39.6, "mean_absolute_difference_in_changes_between_members_as_percent_of_their_mean_size": null}, "ωB97M-V on a cluster against r²SCAN+rVV10": {"on_each_member's_sign": {"agree": 2, "disagree": 0}, "on_each_pair's_order": {"agree": 0, "disagree": 0, "too_close_to_tell": 1}, "mean_difference": 0.115, "mean_absolute_difference_as_percent_of_the_mean_size": 9.6, "mean_absolute_difference_in_changes_between_members_as_percent_of_their_mean_size": null}}}]}